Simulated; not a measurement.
{"formula": "RbTl2NbBr8", "space_group": "P2/m", "property": "band gap", "method": {"name": "HSE06, without phonons or spin–orbit coupling, but for the values that name the coupling", "program": "dft", "known_error": "We have no test on such crystals, and in our tests on other compounds of early transition metals HSE06 was usually wider than the measured gap, mostly an edge of absorption, by 0.4 to 1.0 eV."}, "notes": ["The change that spin–orbit coupling makes to the gap is from HSE06 made self-consistent with it.", "In our tests on five halides of Tl or Pb, HSE06's gap with the coupling was 0.4 to 1.0 eV narrower than the measured one.", "Coordinates of k are in the reciprocal axes of the conventional cell."], "caution": "The crystal's structure or ground state is in some doubt; see the notes after the results.", "structure": {"cell": {"a": 6.199, "b": 9.725, "c": 7.587, "beta": 114.48}, "sites": [["Rb", "1a", 0, 0, 0], ["Tl", "2k", 0, 0.2317, 0.5], ["Nb", "1b", 0, 0.5, 0], ["Br", "2m", 0.3283, 0, 0.7207], ["Br", "2n", 0.2275, 0.5, 0.7937], ["Br", "4o", 0.271, 0.3143, 0.2174]], "relaxed_in": "r²SCAN+rVV10", "starting_structure": "a calculated one from the Alexandria database"}, "values": {"band_gap_eV": 1.12, "gap_type": "indirect", "valence_top_at": "Γ", "conduction_bottom_at": "zone-boundary point k = (0.5, 0.5, 0)", "least_direct_gap_eV": 1.18, "least_direct_gap_at": "zone-boundary point k = (0.5, 0, 0)", "band_gap_with_spin_orbit_eV": 1.1, "least_direct_gap_with_spin_orbit_eV": 1.17}, "ground_state": {"method": "r²SCAN+rVV10", "program": "dft", "energy_above_hull_meV_per_atom": 68, "band_gap_eV": 0.75, "band_gap_with_spin_orbit_eV": 0.73, "magnetic_order": "none"}, "notes_on_the_results": {"notes": ["The remaining notes are on the crystal's structure and ground state.", "The crystal's strongest bonds, judged by their lengths, formed layers before its relaxation, and now form a three-dimensional network."]}, "run_times": {"this_property": ["HSE06 single point with band energies (12 atoms, 40 k-points, bands at 5 k-points): 24 s on 32 vCPUs (Intel Xeon).", "HSE06 single point with band energies (12 atoms, 12 k-points, bands at 2 k-points): 15 s on 16 vCPUs (Intel Xeon).", "HSE06 single point (12 atoms, 40 k-points): 21 s on 32 vCPUs (Intel Xeon).", "HSE06+SOC single point with band energies (12 atoms, 12 k-points, bands at 2 k-points): 49 s on 16 vCPUs (Intel Xeon).", "Together these used 41 vCPU-minutes."]}}